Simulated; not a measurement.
{"series": "The resistivity of foreign atoms on the Al site of IrAl", "what_changes": "the foreign element", "about": "These values are gathered from the members' own records, and the series may have further members that aren't given here. A pair of members is compared in the methods that have both. The methods disagree on it if two put it in opposite orders, each by more than any stated margin, and it's otherwise too close to tell if one is within that margin. Signs are counted likewise. A percentage is null where the mean size is within the margin. Agreement between methods doesn't show that they're right.", "quantities": [{"quantity": "the added resistivity in the dilute limit, in µΩ·cm per at.%, as a mean over directions", "methods_and_checks": ["The cold residual resistivity of a lone relaxed defect, by plane-wave PAW DFT, with no spin–orbit coupling. This method passed its lab check on elemental metals. The main method differed from the measured residual resistivities of 67 solutes and vacancies, in 12 elemental metals, by 30% on average, where our limit for passing is 35%. The 6 vacancies were off by a factor of 1.6 on average (5 too high), and the 12 solutes in cobalt by a factor of 1.6 on average (11 too low). The worst was a magnetic solute, too low by a factor of 4.9 in r²SCAN, but within a quarter in three other functionals. The main method differed from 6 less certain values, among them Ru's only two, by a factor of 2.3 on average. We found no measurement for Rh, Ir or a compound."], "members": [{"member": "H bound to a vacancy on the Al site", "note": "The small cell's value is 32% higher, so the large one's may not have converged. Spin–orbit coupling, which these values lack, raises the small cell's by 20%.", "r²SCAN": 4.75, "PBEsol": 4.26, "RPBE": 4.11, "LAK": 5.61}, {"member": "N beside a vacancy on the Al site", "note": "In r²SCAN it's only metastable, since the same atoms are 0.93 eV lower as a pair: N at a vacancy of Ir, near Ir on the Al site.", "r²SCAN": 40.4, "PBEsol": 42.5, "RPBE": 45.8, "LAK": 41.3}, {"member": "O beside a vacancy on the Al site", "note": "Its r²SCAN energy of formation is about 0.3 eV lower than in the small cell, and so may not have converged. In r²SCAN it's only metastable, since the same atoms are 0.55 eV lower as a pair: O at a vacancy of Ir, near Ir on the Al site.", "r²SCAN": 41.1, "PBEsol": 40.1, "RPBE": 39.6, "LAK": 46.3}, {"member": "F", "note": "The small cell's value is 59% higher, so the large one's may not have converged. Its r²SCAN energy of formation is about 0.4 eV lower than in the small cell, and so may not have converged. Spin–orbit coupling, which these values lack, raises the small cell's by 17%.", "r²SCAN": 13.0, "PBEsol": 11.6, "RPBE": 10.8, "LAK": 15.2}, {"member": "Mg", "note": "The small cell's value is 28% higher, so the large one's may not have converged. Spin–orbit coupling, which these values lack, raises the small cell's by 16%.", "r²SCAN": 0.802, "PBEsol": 0.717, "RPBE": 0.689, "LAK": 0.925}, {"member": "Si", "r²SCAN": 1.1, "PBEsol": 1.02, "RPBE": 1.04, "LAK": 1.18}, {"member": "Cl", "note": "The small cell's value is 69% higher, so the large one's may not have converged. Its r²SCAN energy of formation is about 0.4 eV lower than in the small cell, and so may not have converged. Spin–orbit coupling, which these values lack, raises the small cell's by 34%.", "r²SCAN": 21.0, "PBEsol": 18.7, "RPBE": 17.0, "LAK": 23.6}, {"member": "Ti", "note": "Its final runs have a smearing of 0.03 eV, in place of our usual 0.1, unless this note says otherwise. The small cell's value is 15% higher, so the large one's may not have converged. Spin–orbit coupling, which these values lack, raises the small cell's by 33%.", "r²SCAN": 12.5, "PBEsol": 11.9, "RPBE": 11.9, "LAK": 14.2}, {"member": "Co", "note": "Its final runs have a smearing of 0.03 eV, in place of our usual 0.1, unless this note says otherwise. The small cell's value is 25% higher, so the large one's may not have converged. Spin–orbit coupling, which these values lack, raises the small cell's by 20%. The functionals differ widely here. A magnetic defect's scattering depends on how near each puts its spin-split levels to the Fermi level, so the first one's value is no surer than the others'.", "r²SCAN": 9.15, "PBEsol": 17.6, "RPBE": 12.7}, {"member": "Ni", "note": "Its final runs have a smearing of 0.03 eV, in place of our usual 0.1, unless this note says otherwise. The small cell's value is 20% higher, so the large one's may not have converged. Spin–orbit coupling, which these values lack, raises the small cell's by 19%. It has a moment only in r²SCAN, and r²SCAN tends to overstate metals' moments.", "r²SCAN": 35.0, "PBEsol": 28.0, "RPBE": 26.1}, {"member": "Cu", "note": "The small cell's value is 39% higher, so the large one's may not have converged. Spin–orbit coupling, which these values lack, raises the small cell's by 20%.", "r²SCAN": 7.85, "PBEsol": 6.95, "RPBE": 6.35, "LAK": 10.0}, {"member": "Ru", "note": "The small cell's value is 27% higher, so the large one's may not have converged. Spin–orbit coupling, which these values lack, raises the small cell's by 41%. In r²SCAN it lies 0.4 eV above two separate defects, Ru on the Ir site and Ir on the Al site, so it's probably only metastable against parting into those. In RPBE the program warns that the defect's disturbance fills the supercell.", "r²SCAN": 32.1, "PBEsol": 35.3, "RPBE": 35.9, "LAK": 31.3}, {"member": "W", "note": "The small cell's value is 21% higher, so the large one's may not have converged. Spin–orbit coupling, which these values lack, raises the small cell's by 22%.", "r²SCAN": 64.2, "PBEsol": 54.8, "RPBE": 55.3, "LAK": 82.2}], "agreement": {"margin": 0.1, "PBEsol against r²SCAN": {"on_each_member's_sign": {"agree": 13, "disagree": 0}, "on_each_pair's_order": {"agree": 73, "disagree": 5}, "mean_difference": -0.731, "mean_absolute_difference_as_percent_of_the_mean_size": 13.1, "mean_absolute_difference_in_changes_between_members_as_percent_of_their_mean_size": 21.2}, "RPBE against r²SCAN": {"on_each_member's_sign": {"agree": 13, "disagree": 0}, "on_each_pair's_order": {"agree": 73, "disagree": 5}, "mean_difference": -1.2, "mean_absolute_difference_as_percent_of_the_mean_size": 14.5, "mean_absolute_difference_in_changes_between_members_as_percent_of_their_mean_size": 22.1}, "LAK against r²SCAN": {"on_each_member's_sign": {"agree": 11, "disagree": 0}, "on_each_pair's_order": {"agree": 55, "disagree": 0}, "mean_difference": 3.0, "mean_absolute_difference_as_percent_of_the_mean_size": 14.5, "mean_absolute_difference_in_changes_between_members_as_percent_of_their_mean_size": 19.6}}}]}